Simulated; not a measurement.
{"formula": "Ba4Pt3Ge", "space_group": "Pmm2", "property": "orbital make-up of the electronic states", "method": {"name": "r²SCAN, with Löwdin's projections of the states", "program": "our DFT code", "known_error": "In our tests on 61 crystals, our DFT code and VASP agreed within 0.05 eV on a centre and 1 point on a share nine times in ten, but another choice of orbitals often changes a share by 10 to 60% of itself, and typically moves a centre by 0.1 eV, or by 0.3 for an early metal's d and 0.7 for a metal's p."}, "notes": ["Our DFT code projects the states on free atoms' orbitals, made orthogonal by Löwdin's method, and our own script averages over energy, so counts and shares are approximate.", "A shell's centre is the mean energy of the middle 80% of its filled states, over all its element's atoms, and its marks are the means around their 10% and 90% points. Its count includes its share of the bonds, so a formally empty shell has one too.", "Energies are from the Fermi level, and states are counted down to −12 eV, or −17 for Ba 5p, Ge 4s and Ge 4p. A shell may have gaps between its marks, so its centre is a mean and needn't be a level. Weight in a distant band can pull a mark far out, and the centre too.", "Densities of states are of both spins, and are converged to about 5%, except beside narrow peaks and in dips. Those at the Fermi level are averaged over about 0.1 eV, so beside a steep edge they take in its tail.", "The rest of the states lies in shells that aren't named, such as most elements' outer s, or in no orbital, as between the atoms. Most metals' empty p shells aren't projected on, so their neighbours' counts and shares take in part of that weight.", "The empty d shell of Ba is projected on for the shares, and not for the counts.", "The d shell of Ba is wide enough to take in part of the neighbours' states, so its weight at the Fermi level can be too high.", "These states are calculated without spin–orbit coupling, which would split Ba 5p and Pt 5d."], "structure": {"cell": {"a": 4.66, "b": 4.638, "c": 11.502}, "sites": [["Ba", "1a", 0, 0, 0], ["Ba", "1b", 0, 0.5, 0.4952], ["Ba", "1c", 0.5, 0, 0.7034], ["Ba", "1d", 0.5, 0.5, 0.2216], ["Pt", "1a", 0, 0, 0.2855], ["Pt", "1b", 0, 0.5, 0.813], ["Pt", "1c", 0.5, 0, 0.4264], ["Ge", "1d", 0.5, 0.5, 0.8974]], "relaxed_in": "r²SCAN", "starting_structure": "a calculated one from the Alexandria database"}, "values": {"filled_shells": {"Ba 5p": {"electrons_per_atom": 6.0, "centre_eV": -13.83, "lower_mark_eV": -14.2, "upper_mark_eV": -13.5}, "Pt 5d": {"electrons_per_atom": 9.4, "centre_eV": -2.65, "lower_mark_eV": -3.6, "upper_mark_eV": -1.4}, "Ge 4s": {"electrons_per_atom": 1.7, "centre_eV": -8.16, "lower_mark_eV": -9.2, "upper_mark_eV": -4.0}, "Ge 4p": {"electrons_per_atom": 3.7, "centre_eV": -1.92, "lower_mark_eV": -5.2, "upper_mark_eV": -0.2}}, "states_at_the_fermi_level_per_eV_per_atom": 0.41, "mean_states_per_eV_per_atom_in_ranges_from_the_fermi_level": {"−1.5 to 0 eV": 0.65, "−0.3 to 0 eV": 0.46, "0 to 0.3 eV": 0.41, "0 to 1.5 eV": 0.68}, "shares_at_the_fermi_level_percent": {"Ba 5d": 39, "Ge 4p": 26, "Pt 5d": 14, "the rest": 21}, "states_at_the_fermi_level_per_eV_per_atom_of_its_element": {"Ba 5d": 0.31, "Pt 5d": 0.16, "Ge 4s": 0.009, "Ge 4p": 0.85}}, "ground_state": {"method": "r²SCAN", "program": "our DFT code", "energy_above_hull_meV_per_atom": 79, "magnetic_order": "none"}, "notes_on_the_results": {"notes": ["Within 1.5 eV of the Fermi level the density of states, per eV and atom and averaged over about 0.1 eV, is highest (1.18) at +1.35 eV. Within 1.5 eV of the Fermi level it is lowest (0.35) at +0.10 eV."]}, "run_times": {"this_property": ["Our DFT code, r²SCAN single point with density of states, 2 runs (8 atoms, 192 k-points, 1,176-point k-mesh for the density of states): 45 s to 2.1 min each on 16 vCPUs.", "Of these, the runs added for the analysis of the shells (methods run: r²SCAN) used 33 vCPU-minutes.", "Of these, the runs added for the analysis of the Fermi level (methods run: r²SCAN) used 12 vCPU-minutes.", "A calculation may also rest on runs that weren't added for it."]}}